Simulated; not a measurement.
{"formula": "CuPd3F9", "space_group": "Cc", "property": "magnetic ground state among collinear orders", "method": {"name": "r²SCAN", "program": "dft", "known_error": "On insulators without a U in our tests, it told rightly whether a magnet has a net moment or is an antiferromagnet in 124 of 135, missed measured ordered moments by 0.4 μB on average, and gave an order to 9 of 22 that really have none. Its competing phases and elements may have used any of our builds. Put on one zero, their energies agreed within 0.13 meV per atom in nine of ten, but about one magnetic run in fifty ended in another state."}, "notes": ["The moments are spins alone, and a site's is that within a sphere whose radius is about 0.4 of its atom's shortest bond.", "A label such as Pd1 counts that element's sites, in the structure's order."], "caution": "Some of these results are doubtful; see the notes after them.", "values": {"magnetic_order": "antiferromagnetic", "kind_of_order_is_decided_in_this_method": true, "net_moment_μB_per_formula_unit": 0.0, "site_moments_μB": {"Cu": [0.7, -0.7], "Pd1": [0.54, -0.54], "F2": [0.05, -0.05], "F4": [0.04, -0.04], "F5": [0.1, -0.1], "F7": [0.03, -0.03], "F8": [0.04, -0.04]}, "list_of_orders": [{"order": "the ground state's order (spins opposed in all of the Cu–Pd1 pairs at 3.37 Å, none at 3.68 Å, all at 5.33 Å and none at 5.38 Å)", "energy_meV_per_magnetic_atom": -10.3}, {"order": "spins opposed in none of the Cu–Pd1 pairs at 3.37 Å, all at 3.68 Å, all at 5.33 Å and all at 5.38 Å", "energy_meV_per_magnetic_atom": -7.6}, {"order": "spins opposed in none of the Cu–Pd1 pairs at 3.37 Å, none at 3.68 Å, all at 5.33 Å and none at 5.38 Å", "energy_meV_per_magnetic_atom": -5.8}, {"order": "spins opposed in all of the Cu–Pd1 pairs at 3.37 Å, all at 3.68 Å, all at 5.33 Å and all at 5.38 Å", "energy_meV_per_magnetic_atom": -3.6}, {"order": "parallel spins", "energy_meV_per_magnetic_atom": 0}]}, "structure": {"cell": {"a": 10.523, "b": 7.255, "c": 10.284, "beta": 103.45}, "sites": [["Cu", "4a", 0, 0.0145, 0], ["Pd", "4a", 0.0075, 0.3347, 0.2431], ["Pd", "4a", 0.1954, 0.2542, 0.8118], ["Pd", "4a", 0.3612, 0.2916, 0.1727], ["F", "4a", 0.0541, 0.158, 0.6575], ["F", "4a", 0.0686, 0.1409, 0.3867], ["F", "4a", 0.0892, 0.4583, 0.8609], ["F", "4a", 0.1742, 0.2515, 0.1656], ["F", "4a", 0.3179, 0.0719, 0.7787], ["F", "4a", 0.3291, 0.3253, 0.9704], ["F", "4a", 0.4128, 0.3177, 0.3704], ["F", "4a", 0.4184, 0.362, 0.6221], ["F", "4a", 0.4602, 0.0058, 0.1016]], "relaxed_in": "r²SCAN", "starting_structure": "a calculated one from the Alexandria database"}, "ground_state": {"method": "r²SCAN", "program": "dft", "energy_above_hull_meV_per_atom": 136}, "notes_on_the_results": {"notes": ["By their coarse meshes of k-points, the list's energies can be several meV off.", "Spins are opposed in all of the Cu–Pd1 pairs at 3.40 Å and in none at 3.67 Å. The spins form (1 0 −1) layers 1.9 to 2.2 Å apart, two up and two down.", "This is the lowest state found from 12 collinear starts. The list's distances and energies, per magnetic atom, are from rougher runs with fewer k-points, on the structure relaxed from parallel spins. With the two compared states relaxed and with the full k-points, this state lies 13.4 meV per magnetic atom below parallel spins. The list leaves out further states, from −2.9 up. The atoms that count as magnetic here are all of the Cu and 1/3 of the Pd.", "Without a U, the gap in r²SCAN of a compound with moments on an open d shell can be several times too narrow."]}}